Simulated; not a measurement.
{"formula": "C12H12N2S2", "space_group": "P2_1", "property": "spin–orbit splittings at the band edges", "method": {"name": "r²SCAN with spin–orbit coupling", "program": "dft", "known_error": "In our tests on 11 semiconductors with no atom heavier than tellurium, r²SCAN's split-off energies were typically 5% under the measured ones (in Carrier and Wei, arXiv:cond-mat/0403409), while its gaps are usually too narrow, and its spin splittings have had only one test against measurement (Sakano et al., arXiv:1205.3005)."}, "notes": ["The bands, and so the gap, were made self-consistent with spin–orbit coupling, with no atom moved.", "Coordinates of k are in the reciprocal axes of the conventional cell.", "The remaining notes are on the crystal's structure and ground state.", "In a crystal of molecules, the gap in r²SCAN+rVV10 was typically 35 to 45% narrower than by G₀W₀ in our tests."], "values": {"r²SCAN_gap_without_the_coupling_eV": 2.97, "r²SCAN_gap_with_the_coupling_eV": 2.97, "valence_top_at": "zone-boundary point k = (0.5, 0, 0)", "conduction_bottom_at": "near k = (0.08, 0, −0.33)", "valence_spin_splitting_meV": 0, "valence_spin_splitting_coefficient_α_eV_Å": "under 0.05", "conduction_spin_splitting_meV": 0}, "structure": {"cell": {"a": 6.418, "b": 7.087, "c": 12.826, "beta": 100.44}, "sites": [["C", "2a", 0.0017, 0, 0.4037], ["C", "2a", 0.0474, 0.5801, 0.2321], ["C", "2a", 0.0892, 0.0229, 0.8644], ["C", "2a", 0.1462, 0.9666, 0.5018], ["C", "2a", 0.1634, 0.5754, 0.7807], ["C", "2a", 0.2155, 0.4777, 0.6154], ["C", "2a", 0.2398, 0.8726, 0.035], ["C", "2a", 0.3068, 0.0377, 0.889], ["C", "2a", 0.3096, 0.5213, 0.7209], ["C", "2a", 0.3926, 0.9519, 0.9867], ["C", "2a", 0.3718, 0.6079, 0.3476], ["C", "2a", 0.4757, 0.9469, 0.6125], ["H", "2a", -0.0329, 0.6407, 0.2933], ["H", "2a", 0.0732, 0.9104, 0.5668], ["H", "2a", 0.1909, 0.6187, 0.8628], ["H", "2a", 0.2605, 0.7951, 0.1088], ["H", "2a", 0.3036, 0.4336, 0.5552], ["H", "2a", 0.2743, 0.6431, 0.407], ["H", "2a", 0.4012, 0.1038, 0.8373], ["H", "2a", 0.3826, 0.9098, 0.6736], ["H", "2a", 0.4314, 0.3213, 0.4], ["H", "2a", 0.4781, 0.517, 0.7514], ["H", "2a", 0.4659, 0.7335, 0.3377], ["H", "2a", 0.4399, 0.4451, 0.981], ["N", "2a", 0.2478, 0.5579, 0.2461], ["N", "2a", 0.345, 0.9956, 0.5123], ["S", "2a", 0.0091, 0.4012, 0.0381], ["S", "2a", 0.0889, 0.0751, 0.2907]], "relaxed_in": "r²SCAN+rVV10", "starting_structure": "a measured one from the Crystallography Open Database"}, "ground_state": {"method": "r²SCAN+rVV10", "program": "dft", "energy_above_hull_meV_per_atom": 241, "magnetic_order": "none"}, "notes_on_the_results": {"notes": ["Without the coupling, neither edge is a threefold level that lies clear of the other bands, so no split-off energy is given.", "Spins at the valence edge: the band's two branches lie within 1 meV of each other. Near the zone-boundary point k = (0.5, 0, 0) they have no splitting that is linear in k, or one with a coefficient under 0.05 eV Å.", "Spins at the conduction edge: the band's two branches lie within 1 meV of each other. The edge lies 0.128 Å⁻¹ from the zone-boundary point k = (0, 0, 0.5), where time reversal makes them meet, and 2.2 meV lower than the band there. That is more than the splitting, so the edge has been moved by something else, and no linear coefficient describes it.", "The remaining notes are on the crystal's structure and ground state.", "Its volume ends 7% smaller than in the measured structure from which it began. The calculation leaves out thermal and zero-point expansion."]}, "run_times": {"this_property": ["r²SCAN single point, 2 runs (56 atoms): 11 s (24 k-points) and 19 s (72 k-points) on 16 vCPUs (AMD EPYC).", "r²SCAN single point with band energies, 2 runs (56 atoms, 24 k-points): 21 s (bands at 23 k-points) and 29 s (bands at 56 k-points) on 16 vCPUs (AMD EPYC).", "r²SCAN+SOC single point with band energies (56 atoms, 24 k-points, with a search for the band edges over many further k-points): 1.8 min on 16 vCPUs (AMD EPYC).", "Together these used 51 vCPU-minutes."]}}